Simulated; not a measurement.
{"formula": "Rb2LiFeF6", "space_group": "R-3m", "property": "orbital make-up of the electronic states", "method": {"name": "r²SCAN+U (U = 2.5 eV on Fe), with Löwdin's projections of the states", "program": "our DFT code", "known_error": "In our tests on eleven compounds of Cr to Ni, VASP's U, which acts on other orbitals than our DFT code's, gave the d states 1 to 9 points more of the valence edge, in one made the lowest empty state another band's, and moved the d states' centre up by up to 0.4 eV and the anion's p down by up to 0.6 in the five where those were compared, while another choice of orbitals often changes a share by 10 to 60% of itself."}, "notes": ["Our DFT code projects the states on free atoms' orbitals, made orthogonal by Löwdin's method, and our own script averages over energy, so counts and shares are approximate.", "A shell's centre is the mean energy of the middle 80% of its filled states, over all its element's atoms, and its marks are the means around their 10% and 90% points. Its count includes its share of the bonds, so a formally empty shell has one too.", "What a shell has below the lowest energy that is counted, as in the 2s bands of N, O and F, is left out, so its count can be short.", "Energies are from the valence-band top, and states are counted down to −12 eV, or −17 for Rb 4p. A shell may have gaps between its marks, so its centre is a mean and needn't be a level. Weight in a distant band can pull a mark far out, and the centre too.", "The U lowers the filled states of the shell that it acts on and raises the empty ones, so these figures depend on its size.", "The shares of the highest filled and the lowest empty state are means over any states that are degenerate with them. Those within 0.3 eV can differ, since a flatter band nearby can outweigh that state.", "The rest of the states lies in shells that aren't named, such as most elements' outer s, or in no orbital, as between the atoms. Most metals' empty p shells aren't projected on, so their neighbours' counts and shares take in part of that weight.", "These states are calculated without spin–orbit coupling, which would split Rb 4p.", "The remaining notes are on the crystal's structure and ground state.", "In our tests on five chlorides and bromides, the gap in r²SCAN with a U was up to 1.5 eV too narrow. We have tested no fluoride, whose gap may be several eV too narrow.", "r²SCAN+U can choose the wrong magnetic order, or give one to a crystal that really has none."], "caution": "The crystal's structure or ground state is in some doubt; see the notes after the results.", "structure": {"cell": {"a": 5.869, "c": 28.662}, "sites": [["Rb", "6c", 0, 0, 0.1273], ["Rb", "6c", 0, 0, 0.2836], ["Li", "6c", 0, 0, 0.4038], ["Fe", "3a", 0, 0, 0], ["Fe", "3b", 0, 0, 0.5], ["F", "18h", 0.1502, 0.8498, 0.4585], ["F", "18h", 0.1587, 0.8413, 0.0386]], "relaxed_in": "r²SCAN+U (U = 2.5 eV on Fe)", "starting_structure": "a calculated one from the Materials Project"}, "values": {"filled_shells": {"Rb 4p": {"electrons_per_atom": 6.0, "centre_eV": -7.44, "lower_mark_eV": -7.6, "upper_mark_eV": -6.9}, "Fe 3d": {"electrons_per_atom": 5.5, "centre_eV": -5.15, "lower_mark_eV": -6.3, "upper_mark_eV": -1.3}, "F 2p": {"electrons_per_atom": 5.8, "centre_eV": -2.11, "lower_mark_eV": -3.8, "upper_mark_eV": -1.1}}, "shares_within_0.3_eV_of_the_valence_band_top_percent": {"F 2p": 72, "Fe 3d": 26, "the rest": 2}, "shares_within_0.3_eV_of_the_conduction_band_bottom_percent": {"Fe 3d": 92, "F 2p": 8, "the rest": 1}, "shares_of_the_highest_filled_state_percent": {"F 2p": 73, "Fe 3d": 25, "the rest": 2}, "shares_of_the_lowest_empty_state_percent": {"Fe 3d": 92, "F 2p": 7, "the rest": 1}}, "ground_state": {"method": "r²SCAN+U", "program": "our DFT code", "energy_above_hull_meV_per_atom": 0, "magnetic_order": "ferrimagnetic", "kind_of_order_is_decided_in_this_method": false}, "notes_on_the_results": {"notes": ["The highest energy at which Rb 4p holds most of the states is −7.22 eV, and the next band begins 0.80 eV above that.", "The remaining notes are on the crystal's structure and ground state.", "The magnetic order is undecided, since the lowest states are too close to rank with confidence. Its opposed Fe moments are equal, as in an antiferromagnet, and it counts as ferrimagnetic only because no symmetry relates their sites."]}, "run_times": {"this_property": ["Our DFT code, r²SCAN+U single point with density of states (20 atoms, 5×5×5 k-mesh, 11×11×11 k-mesh for the density of states, spin-polarised): 73 s on 16 vCPUs (AMD EPYC)."]}}